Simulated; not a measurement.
{"formula": "C6H6NO8PrS", "space_group": "P-1", "property": "orbital make-up of the electronic states", "method": {"name": "r²SCAN+rVV10, with Löwdin's projections of the states", "program": "our DFT code", "known_error": "In our tests on 61 crystals, our DFT code and VASP agreed within 0.05 eV on a centre and 1 point on a share nine times in ten, but another choice of orbitals often changes a share by 10 to 60% of itself, and typically moves a centre by 0.1 eV, or by 0.3 for an early metal's d and 0.7 for a metal's p."}, "notes": ["Our DFT code projects the states on free atoms' orbitals, made orthogonal by Löwdin's method, and our own script averages over energy, so counts and shares are approximate.", "A shell's centre is the mean energy of the middle 80% of its filled states, over all its element's atoms, and its marks are the means around their 10% and 90% points. Its count includes its share of the bonds, so a formally empty shell has one too.", "Energies are from the valence-band top, and states are counted down to −12 eV. A shell may have gaps between its marks, so its centre is a mean and needn't be a level. Weight in a distant band can pull a mark far out, and the centre too.", "The shares of the highest filled and the lowest empty state are means over any states that are degenerate with them. Those within 0.3 eV can differ, since a flatter band nearby can outweigh that state.", "The rest of the states lies in shells that aren't named, such as most elements' outer s, or in no orbital, as between the atoms. Most metals' empty p shells aren't projected on, so their neighbours' counts and shares take in part of that weight.", "The d shell of Pr is wide enough to take in part of the neighbours' states, so its weight in the filled states can be too high.", "The remaining notes are on the crystal's structure and ground state.", "Pr is calculated as trivalent, with its 4f electrons held in the core, so their moment and levels are left out. Its PAW file is pslibrary's, regenerated with an added f projector that was set by agreement with VASP.", "Pr's filled 4f level can really lie above the anions' bands, and narrow the gap greatly.", "The gap in r²SCAN+rVV10 is usually too narrow, unless a real 4f level lies inside it."], "caution": "Some of these results are doubtful; see the notes after them.", "values": {"filled_shells": {"N 2p": {"electrons_per_atom": 2.6, "centre_eV": -6.91, "lower_mark_eV": -11.5, "upper_mark_eV": -2.8}, "H 1s": {"electrons_per_atom": 0.6, "centre_eV": -6.22, "lower_mark_eV": -9.8, "upper_mark_eV": -3.6}, "Pr 5d": {"electrons_per_atom": 1.1, "centre_eV": -4.18, "lower_mark_eV": -8.0, "upper_mark_eV": -1.0}, "C 2p": {"electrons_per_atom": 2.7, "centre_eV": -5.1, "lower_mark_eV": -10.1, "upper_mark_eV": -1.1}, "O 2p": {"electrons_per_atom": 4.8, "centre_eV": -3.14, "lower_mark_eV": -7.2, "upper_mark_eV": -0.7}, "S 3p": {"electrons_per_atom": 1.2, "centre_eV": -6.56, "lower_mark_eV": -7.1, "upper_mark_eV": -4.5}}, "shares_within_0.3_eV_of_the_valence_band_top_percent": {"O 2p": 59, "C 2p": 30, "N 2p": 7, "Pr 5d": 2, "the rest": 2}, "shares_within_0.3_eV_of_the_conduction_band_bottom_percent": {"C 2p": 57, "N 2p": 20, "O 2p": 17, "Pr 5d": 2, "the rest": 4}, "shares_of_the_highest_filled_state_percent": {"O 2p": 61, "C 2p": 27, "N 2p": 8, "Pr 5d": 2, "the rest": 2}, "shares_of_the_lowest_empty_state_percent": {"C 2p": 50, "N 2p": 23, "O 2p": 19, "Pr 5d": 3, "H 1s": 1, "the rest": 4}}, "structure": {"cell": {"a": 6.567, "b": 7.254, "c": 10.306, "alpha": 102.79, "beta": 93.67, "gamma": 91.84}, "sites": [["N", "2i", 0.1988, 0.1272, 0.1465], ["H", "2i", 0.1448, 0.4608, 0.7225], ["H", "2i", 0.1831, 0.8448, 0.1509], ["H", "2i", 0.2227, 0.407, 0.1376], ["H", "2i", 0.3112, 0.6104, 0.6977], ["H", "2i", 0.2946, 0.3261, 0.892], ["H", "2i", 0.2694, 0.7414, 0.9112], ["Pr", "2i", 0.3314, 0.2338, 0.4857], ["C", "2i", 0.2135, 0.9423, 0.0878], ["C", "2i", 0.2351, 0.2646, 0.0795], ["C", "2i", 0.2585, 0.8903, 0.9562], ["C", "2i", 0.273, 0.2165, 0.9469], ["C", "2i", 0.2838, 0.027, 0.8822], ["C", "2i", 0.3238, 0.9807, 0.7374], ["O", "2i", 0.0392, 0.7382, 0.4949], ["O", "2i", 0.1053, 0.6366, 0.262], ["O", "2i", 0.1403, 0.1741, 0.2676], ["O", "2i", 0.2865, 0.4781, 0.7015], ["O", "2i", 0.263, 0.0957, 0.6718], ["O", "2i", 0.3328, 0.8749, 0.4093], ["O", "2i", 0.3377, 0.5597, 0.4344], ["O", "2i", 0.4208, 0.8338, 0.6939], ["S", "2i", 0.1956, 0.7019, 0.3983]], "relaxed_in": "r²SCAN+rVV10", "starting_structure": "a measured one from the Crystallography Open Database"}, "ground_state": {"method": "r²SCAN+rVV10", "program": "our DFT code", "energy_above_hull_meV_per_atom": 206, "magnetic_order_without_4f_moments": "none"}, "notes_on_the_results": {"notes": ["What a shell has below the lowest energy that is counted, as in the 2s bands of N, O and F, is left out, so its count can be short. That limit may run through a band here, so the marks and centres of N 2p and C 2p may depend on it."]}, "run_times": {"this_property": ["Our DFT code, r²SCAN+rVV10 single point with density of states (46 atoms, 48 k-points, 432-point k-mesh for the density of states): 2.1 min on 16 vCPUs (AMD EPYC)."]}}